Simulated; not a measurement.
{"material": "amorphous Nb₀.₉Hf₀.₁O₂.₄₅ on Ge₇Sn", "family": "amorphous insulators on silicon, germanium and other cubic channels", "design": {"channel": "Ge7Sn", "host": "Nb", "guest": "Hf", "share": 0.1, "nitrogen": 0}, "what": "one periodic stack of amorphous Nb₀.₉Hf₀.₁O₂.₄₅ and Ge₇Sn(001), with two interfaces", "formula": "Hf4Nb34Sn12Ge76O109", "method": "A stack is periodic, with two abrupt interfaces on Ge₇Sn(001), and has no native oxide, interlayer, hydrogen or fixed charge. The insulator has just enough extra anions to take the electrons of the faces' cut bonds. The channel is an unstrained, ordered cell of eight atoms, and not a random alloy. The insulator was melted and quenched between the faces by the learned potential PET-MAD, with every mass set to 25 u, under restraints that keep the channel whole, its back bonds free of anions, the anions apart and the film unpolarised. Then r²SCAN relaxed it for up to about eight steps at one k-point, with the channel's inner planes held, and lined up the two sides by the potentials at their atoms. The insulator's edges are medians over 6 cells of the glass alone, which PET-MAD quenched and r²SCAN relaxed. They are from PBE0 with 1/ε∞ of exact exchange, in one snapshot of PET-MAD's zero-point and 300 K vibrations. The channel's edges are HSE06's at r²SCAN's lattice, with the valence edge raised as spin–orbit coupling raises r²SCAN's. The code is our DFT code, but for the channel's lattice and spin–orbit shift and the glass's ε∞, which are VASP's.", "check_against_measurements": {"summary": "This method failed its check, against internal photoemission from one group on 12 channels and photoemission from seven groups on silicon. Between channels, a change in the insulator's conduction edge over the channel's valence edge was 0.68 eV off (root mean square), where 0.5 was allowed and predicting no change gives 0.70. A change of insulator was 0.69 eV off for electrons, against 0.64, and 0.87 for holes, against 0.92. Without silica, both were about twice as far off as predicting no change. Against internal photoemission, the conduction edges of insulators other than silica lay 0.5 eV too low on silicon, on average, and 0.5 eV too high on germanium. Barriers for holes were 0.7 eV too high on average, and Al₂O₃'s and HfO₂'s on silicon 0.9 to 2.3 eV too high. Nine of the alloy channels weren't compared, SiGe among them. The channel's gap, which the barrier for electrons subtracts, is unchecked, as are the density, the permittivity and the bonds.", "properties": {}}, "caveats": ["The potential feels no long-range field, and it sets where the ions near the interface end up, and so the interface's dipole. Melting eight pairs again in r²SCAN moved their mean barriers by up to 0.7 eV, and the standard errors leave that out.", "A stack has a gap if r²SCAN gives it over 0.3 eV at its one k-point. The others are averaged in, and the mean is unsound if they are the majority.", "By our own rule, a cell is partly crystallised if its cations' strongest Bragg peak is over half a perfect crystal's. Glassy ones have 0.15 to 0.4 of it, and some lie between.", "The hybrid's gaps of these glasses can miss those of real films by about 2 eV either way. Silica's is 9.9 eV against a measured 8.9 (Afanas'ev and Stesmans, 2000)."], "caution": "Some of these results are doubtful; see the notes after them.", "this_stack": {"electron_barrier_ev": 1.093, "hole_barrier_ev": 4.242, "r2scan_gap_at_one_k_point_ev": 0.097}, "mean_of_all_stacks": {"electron_barrier_ev": 1.441, "hole_barrier_ev": 3.893, "percent_with_a_gap": 50.0}, "partly_crystallised": false, "strongest_bragg_peak_of_the_cations": 0.218, "mean_atom_of_the_channel_faces": {"bonds_to_insulator_anions": 2.062, "bonds_to_insulator_cations": 0.0, "bonds_along_the_face": 0.0, "share_with_under_four_bonds": 0.0}, "largest_force_left_ev_angstrom": 0.227, "quench_ps": 13.8, "structure_from_learned_potential": {"lattice_angstrom": [[11.592, 0.0, 0.0], [0.0, 11.592, 0.0], [0.0, 0.0, 36.692]], "sites_fractional": [["Ge", 0.9949, 0.0205, 0.4031], ["Ge", 0.1993, 0.233, 0.4063], ["Ge", 0.0251, 0.5211, 0.3924], ["Ge", 0.2234, 0.7337, 0.3999], ["Ge", 0.5492, 0.018, 0.4039], ["Ge", 0.7247, 0.2574, 0.392], ["Ge", 0.5186, 0.5114, 0.4044], ["Ge", 0.7114, 0.7303, 0.4005], ["Ge", 0.1274, 0.3708, 0.3562], ["Sn", 0.3716, 0.126, 0.3686], ["Ge", 0.1142, 0.8813, 0.3625], ["Sn", 0.3785, 0.6239, 0.3599], ["Ge", 0.615, 0.3928, 0.3549], ["Sn", 0.8726, 0.1316, 0.3551], ["Ge", 0.6236, 0.8747, 0.357], ["Sn", 0.8639, 0.6321, 0.3578], ["Ge", 0.0048, 0.2564, 0.3151], ["Ge", 0.2464, 0.9984, 0.3212], ["Ge", 0.003, 0.7578, 0.3182], ["Ge", 0.25, 0.4964, 0.3171], ["Ge", 0.4968, 0.2523, 0.3196], ["Ge", 0.7461, 0.9943, 0.3161], ["Ge", 0.5011, 0.755, 0.3169], ["Ge", 0.7472, 0.4974, 0.3153], ["Ge", 0.125, 0.125, 0.2777], ["Ge", 0.375, 0.375, 0.2777], ["Ge", 0.125, 0.625, 0.2777], ["Ge", 0.375, 0.875, 0.2777], ["Ge", 0.625, 0.125, 0.2777], ["Ge", 0.875, 0.375, 0.2777], ["Ge", 0.625, 0.625, 0.2777], ["Ge", 0.875, 0.875, 0.2777], ["Ge", 0.0041, 0.9959, 0.2396], ["Ge", 0.2459, 0.2541, 0.2396], ["Ge", 0.0041, 0.4959, 0.2396], ["Ge", 0.2459, 0.7541, 0.2396], ["Ge", 0.5041, 0.9959, 0.2396], ["Ge", 0.7459, 0.2541, 0.2396], ["Ge", 0.5041, 0.4959, 0.2396], ["Ge", 0.7459, 0.7541, 0.2396], ["Ge", 0.125, 0.375, 0.1988], ["Sn", 0.375, 0.125, 0.1988], ["Ge", 0.125, 0.875, 0.1988], ["Sn", 0.375, 0.625, 0.1988], ["Ge", 0.625, 0.375, 0.1988], ["Sn", 0.875, 0.125, 0.1988], ["Ge", 0.625, 0.875, 0.1988], ["Sn", 0.875, 0.625, 0.1988], ["Ge", 0.0041, 0.2541, 0.158], ["Ge", 0.2459, 0.9959, 0.158], ["Ge", 0.0041, 0.7541, 0.158], ["Ge", 0.2459, 0.4959, 0.158], ["Ge", 0.5041, 0.2541, 0.158], ["Ge", 0.7459, 0.9959, 0.158], ["Ge", 0.5041, 0.7541, 0.158], ["Ge", 0.7459, 0.4959, 0.158], ["Ge", 0.125, 0.125, 0.1198], ["Ge", 0.375, 0.375, 0.1198], ["Ge", 0.125, 0.625, 0.1198], ["Ge", 0.375, 0.875, 0.1198], ["Ge", 0.625, 0.125, 0.1198], ["Ge", 0.875, 0.375, 0.1198], ["Ge", 0.625, 0.625, 0.1198], ["Ge", 0.875, 0.875, 0.1198], ["Ge", 0.9983, 0.9972, 0.0798], ["Ge", 0.2431, 0.2586, 0.0823], ["Ge", 0.0012, 0.4954, 0.082], ["Ge", 0.25, 0.7556, 0.0821], ["Ge", 0.5081, 0.989, 0.0825], ["Ge", 0.7492, 0.2499, 0.0796], ["Ge", 0.5079, 0.4918, 0.0795], ["Ge", 0.7486, 0.754, 0.0805], ["Ge", 0.121, 0.3775, 0.0413], ["Sn", 0.3796, 0.1264, 0.0463], ["Ge", 0.1242, 0.8683, 0.0419], ["Sn", 0.3907, 0.6394, 0.0409], ["Ge", 0.6239, 0.3629, 0.0367], ["Sn", 0.8918, 0.1418, 0.0346], ["Ge", 0.6262, 0.8741, 0.039], ["Sn", 0.8707, 0.6163, 0.0392], ["Ge", 0.0638, 0.2499, 0.9861], ["Ge", 0.2254, 0.0205, 0.008], ["Ge", 0.0335, 0.7229, 0.001], ["Ge", 0.2331, 0.5244, 0.0083], ["Ge", 0.5173, 0.2156, 0.9975], ["Ge", 0.7292, 0.0182, 0.0011], ["Ge", 0.5485, 0.7171, 0.9928], ["Ge", 0.7376, 0.4904, 0.9928], ["O", 0.3856, 0.0793, 0.8307], ["Nb", 0.9531, 0.4499, 0.6176], ["Nb", 0.8552, 0.8283, 0.9306], ["O", 0.8969, 0.3685, 0.8949], ["Nb", 0.7181, 0.7313, 0.5437], ["Nb", 0.7339, 0.5674, 0.8278], ["Nb", 0.2631, 0.5319, 0.6356], ["O", 0.7578, 0.763, 0.5897], ["O", 0.8793, 0.4781, 0.9645], ["O", 0.1867, 0.3142, 0.4474], ["O", 0.7992, 0.6779, 0.9258], ["O", 0.1145, 0.4541, 0.8369], ["O", 0.3212, 0.9699, 0.7708], ["O", 0.6971, 0.3532, 0.6833], ["O", 0.5746, 0.4932, 0.6377], ["O", 0.1601, 0.8999, 0.6846], ["Nb", 0.0758, 0.4044, 0.4739], ["Nb", 0.4337, 0.0971, 0.666], ["O", 0.7557, 0.7066, 0.842], ["O", 0.4221, 0.177, 0.7681], ["O", 0.7158, 0.891, 0.896], ["Nb", 0.0092, 0.6432, 0.7847], ["Nb", 0.9615, 0.2209, 0.8994], ["Nb", 0.2812, 0.8477, 0.6534], ["O", 0.1254, 0.46, 0.6238], ["O", 0.325, 0.4542, 0.9762], ["Nb", 0.8452, 0.7056, 0.7073], ["Nb", 0.7557, 0.9581, 0.7584], ["Nb", 0.0023, 0.0919, 0.7889], ["O", 0.6802, 0.4807, 0.9446], ["O", 0.6746, 0.6327, 0.0017], ["O", 0.6201, 0.1102, 0.9812], ["O", 0.6575, 0.2842, 0.7692], ["O", 0.2304, 0.6788, 0.6536], ["O", 0.7762, 0.3006, 0.4359], ["O", 0.9042, 0.9955, 0.4403], ["Nb", 0.2205, 0.4096, 0.7937], ["O", 0.223, 0.2934, 0.7587], ["O", 0.6007, 0.9687, 0.4462], ["O", 0.42, 0.7753, 0.8003], ["O", 0.7743, 0.3812, 0.8232], ["O", 0.4702, 0.9457, 0.9296], ["Nb", 0.8343, 0.4249, 0.6927], ["O", 0.7746, 0.9025, 0.8072], ["O", 0.5952, 0.5755, 0.7945], ["O", 0.8219, 0.6326, 0.5163], ["O", 0.9902, 0.2563, 0.7968], ["O", 0.1212, 0.6239, 0.4116], ["O", 0.8261, 0.127, 0.7875], ["Nb", 0.5823, 0.5676, 0.7411], ["O", 0.5186, 0.1222, 0.8967], ["O", 0.9873, 0.4592, 0.4362], ["O", 0.7373, 0.8627, 0.5148], ["O", 0.347, 0.5168, 0.7948], ["Nb", 0.5776, 0.1675, 0.7488], ["Hf", 0.5221, 0.3711, 0.6692], ["O", 0.5071, 0.4466, 0.7207], ["O", 0.193, 0.519, 0.4851], ["O", 0.7791, 0.3677, 0.5167], ["O", 0.9845, 0.7916, 0.9603], ["O", 0.5411, 0.7317, 0.6297], ["O", 0.9248, 0.8831, 0.889], ["O", 0.6765, 0.0469, 0.8518], ["O", 0.3501, 0.4398, 0.6643], ["Nb", 0.5701, 0.9707, 0.8885], ["Nb", 0.2978, 0.3736, 0.9314], ["Nb", 0.2518, 0.1603, 0.8528], ["O", 0.1688, 0.2986, 0.9531], ["Nb", 0.4424, 0.9536, 0.8047], ["O", 0.1699, 0.1156, 0.8082], ["O", 0.7285, 0.7193, 0.6683], ["O", 0.2157, 0.4851, 0.9046], ["O", 0.268, 0.7572, 0.4461], ["Hf", 0.6818, 0.6154, 0.6211], ["O", 0.5506, 0.986, 0.6695], ["O", 0.6209, 0.1528, 0.4036], ["O", 0.1367, 0.6204, 0.9843], ["O", 0.9667, 0.2007, 0.95], ["O", 0.9463, 0.355, 0.6653], ["O", 0.532, 0.6977, 0.7189], ["O", 0.3237, 0.0068, 0.6407], ["O", 0.519, 0.6192, 0.8633], ["O", 0.2799, 0.3111, 0.8298], ["O", 0.7039, 0.0819, 0.7286], ["O", 0.9917, 0.5813, 0.8965], ["O", 0.0898, 0.7395, 0.5023], ["O", 0.7821, 0.9289, 0.9647], ["O", 0.6166, 0.6247, 0.4184], ["O", 0.0991, 0.2029, 0.8747], ["Nb", 0.8284, 0.2965, 0.786], ["O", 0.7136, 0.5145, 0.8799], ["Nb", 0.0588, 0.8925, 0.7254], ["O", 0.3148, 0.113, 0.7058], ["O", 0.1011, 0.7775, 0.7557], ["O", 0.7682, 0.1105, 0.4916], ["Nb", 0.8138, 0.9665, 0.8539], ["O", 0.3261, 0.8184, 0.6013], ["O", 0.8823, 0.5583, 0.8037], ["O", 0.9223, 0.9705, 0.7516], ["O", 0.5202, 0.2091, 0.7035], ["O", 0.4886, 0.8914, 0.853], ["O", 0.7121, 0.5535, 0.5702], ["O", 0.7696, 0.7967, 0.4383], ["Hf", 0.7577, 0.9434, 0.4665], ["O", 0.321, 0.7073, 0.5321], ["Nb", 0.8215, 0.2549, 0.4827], ["Nb", 0.1277, 0.5722, 0.868], ["O", 0.9448, 0.8298, 0.6939], ["Nb", 0.4066, 0.7096, 0.5746], ["O", 0.5505, 0.7251, 0.5513], ["O", 0.8957, 0.358, 0.5834], ["O", 0.2731, 0.0426, 0.8898], ["O", 0.4535, 0.4519, 0.915], ["O", 0.104, 0.1183, 0.4184], ["O", 0.8849, 0.7231, 0.7573], ["O", 0.9332, 0.5789, 0.6987], ["O", 0.9953, 0.462, 0.5167], ["O", 0.8653, 0.1133, 0.8807], ["Nb", 0.5667, 0.5561, 0.9119], ["O", 0.0655, 0.6851, 0.8298], ["O", 0.4676, 0.428, 0.4374], ["O", 0.1112, 0.0486, 0.7456], ["O", 0.3584, 0.5668, 0.5944], ["O", 0.9703, 0.0005, 0.8273], ["O", 0.102, 0.1125, 0.004], ["O", 0.5749, 0.0032, 0.7778], ["O", 0.4223, 0.2308, 0.9588], ["Nb", 0.4087, 0.6397, 0.826], ["Nb", 0.2178, 0.6798, 0.4898], ["O", 0.464, 0.2269, 0.6388], ["O", 0.9822, 0.2625, 0.4835], ["O", 0.2845, 0.0266, 0.9641], ["O", 0.2789, 0.6511, 0.8549], ["O", 0.3955, 0.827, 0.6843], ["O", 0.8161, 0.5154, 0.6424], ["O", 0.1076, 0.5226, 0.7705], ["O", 0.5314, 0.6763, 0.9443], ["O", 0.3228, 0.2461, 0.8981], ["O", 0.8646, 0.3719, 0.742], ["O", 0.7307, 0.5614, 0.7238], ["Hf", 0.5747, 0.8101, 0.677], ["Nb", 0.8569, 0.4971, 0.5429], ["Nb", 0.3795, 0.0894, 0.9265], ["O", 0.9463, 0.5703, 0.583], ["Nb", 0.2734, 0.1257, 0.7541], ["Nb", 0.8485, 0.515, 0.9163], ["O", 0.7108, 0.8455, 0.726]]}, "structure_after_r2scan": {"lattice_angstrom": [[11.592, 0.0, 0.0], [0.0, 11.592, 0.0], [0.0, 0.0, 36.692]], "sites_fractional": [["Ge", 0.997, 0.0183, 0.4002], ["Ge", 0.2028, 0.229, 0.4037], ["Ge", 0.0331, 0.5206, 0.3912], ["Ge", 0.2206, 0.739, 0.3938], ["Ge", 0.5512, 0.011, 0.4007], ["Ge", 0.7171, 0.2521, 0.3905], ["Ge", 0.5148, 0.5111, 0.4004], ["Ge", 0.7138, 0.7243, 0.3976], ["Ge", 0.1313, 0.3698, 0.3554], ["Sn", 0.3744, 0.122, 0.3682], ["Ge", 0.1092, 0.8815, 0.3591], ["Sn", 0.3772, 0.6269, 0.358], ["Ge", 0.615, 0.3917, 0.3537], ["Sn", 0.8708, 0.1334, 0.3557], ["Ge", 0.6279, 0.8713, 0.3555], ["Sn", 0.8684, 0.6259, 0.3575], ["Ge", 0.004, 0.2569, 0.3148], ["Ge", 0.2466, 0.9989, 0.3199], ["Ge", 0.0005, 0.7548, 0.3165], ["Ge", 0.2509, 0.4971, 0.3158], ["Ge", 0.4962, 0.2507, 0.3188], ["Ge", 0.7479, 0.9949, 0.3155], ["Ge", 0.5019, 0.7554, 0.3155], ["Ge", 0.7474, 0.4959, 0.3144], ["Ge", 0.125, 0.125, 0.2777], ["Ge", 0.375, 0.375, 0.2777], ["Ge", 0.125, 0.625, 0.2777], ["Ge", 0.375, 0.875, 0.2777], ["Ge", 0.625, 0.125, 0.2777], ["Ge", 0.875, 0.375, 0.2777], ["Ge", 0.625, 0.625, 0.2777], ["Ge", 0.875, 0.875, 0.2777], ["Ge", 0.0041, 0.9959, 0.2396], ["Ge", 0.2459, 0.2541, 0.2396], ["Ge", 0.0041, 0.4959, 0.2396], ["Ge", 0.2459, 0.7541, 0.2396], ["Ge", 0.5041, 0.9959, 0.2396], ["Ge", 0.7459, 0.2541, 0.2396], ["Ge", 0.5041, 0.4959, 0.2396], ["Ge", 0.7459, 0.7541, 0.2396], ["Ge", 0.125, 0.375, 0.1988], ["Sn", 0.375, 0.125, 0.1988], ["Ge", 0.125, 0.875, 0.1988], ["Sn", 0.375, 0.625, 0.1988], ["Ge", 0.625, 0.375, 0.1988], ["Sn", 0.875, 0.125, 0.1988], ["Ge", 0.625, 0.875, 0.1988], ["Sn", 0.875, 0.625, 0.1988], ["Ge", 0.0041, 0.2541, 0.158], ["Ge", 0.2459, 0.9959, 0.158], ["Ge", 0.0041, 0.7541, 0.158], ["Ge", 0.2459, 0.4959, 0.158], ["Ge", 0.5041, 0.2541, 0.158], ["Ge", 0.7459, 0.9959, 0.158], ["Ge", 0.5041, 0.7541, 0.158], ["Ge", 0.7459, 0.4959, 0.158], ["Ge", 0.125, 0.125, 0.1198], ["Ge", 0.375, 0.375, 0.1198], ["Ge", 0.125, 0.625, 0.1198], ["Ge", 0.375, 0.875, 0.1198], ["Ge", 0.625, 0.125, 0.1198], ["Ge", 0.875, 0.375, 0.1198], ["Ge", 0.625, 0.625, 0.1198], ["Ge", 0.875, 0.875, 0.1198], ["Ge", 0.998, 0.0002, 0.0792], ["Ge", 0.243, 0.2604, 0.0829], ["Ge", 0.0006, 0.4934, 0.0806], ["Ge", 0.2482, 0.7578, 0.0834], ["Ge", 0.5069, 0.9892, 0.0825], ["Ge", 0.7503, 0.2496, 0.0793], ["Ge", 0.5048, 0.4929, 0.0801], ["Ge", 0.7489, 0.7523, 0.0791], ["Ge", 0.1216, 0.3724, 0.0398], ["Sn", 0.3749, 0.1256, 0.0472], ["Ge", 0.1286, 0.8724, 0.0427], ["Sn", 0.3804, 0.6369, 0.0421], ["Ge", 0.6195, 0.3628, 0.0381], ["Sn", 0.8889, 0.1419, 0.0332], ["Ge", 0.6246, 0.8765, 0.0381], ["Sn", 0.8788, 0.6201, 0.0366], ["Ge", 0.0598, 0.2353, 0.9875], ["Ge", 0.2354, 0.0152, 0.0065], ["Ge", 0.0441, 0.727, 0.0019], ["Ge", 0.2295, 0.5226, 0.0084], ["Ge", 0.5138, 0.2145, 0.0004], ["Ge", 0.7256, 0.0206, 0.0012], ["Ge", 0.5285, 0.7247, 0.9945], ["Ge", 0.7221, 0.5056, 0.9999], ["O", 0.3998, 0.0693, 0.8311], ["Nb", 0.9595, 0.4441, 0.6154], ["Nb", 0.8704, 0.84, 0.9324], ["O", 0.9219, 0.3823, 0.8921], ["Nb", 0.7103, 0.7184, 0.5423], ["Nb", 0.7391, 0.5289, 0.8307], ["Nb", 0.2753, 0.5188, 0.6299], ["O", 0.7529, 0.7595, 0.5873], ["O", 0.9256, 0.4747, 0.9617], ["O", 0.1852, 0.3077, 0.4456], ["O", 0.8226, 0.6864, 0.9271], ["O", 0.1275, 0.4439, 0.8374], ["O", 0.3403, 0.9635, 0.7699], ["O", 0.7116, 0.3437, 0.6811], ["O", 0.5896, 0.4873, 0.6377], ["O", 0.1794, 0.882, 0.6823], ["Nb", 0.074, 0.3957, 0.4711], ["Nb", 0.4516, 0.0869, 0.6677], ["O", 0.8002, 0.663, 0.8366], ["O", 0.443, 0.1701, 0.7687], ["O", 0.7361, 0.8874, 0.8927], ["Nb", 0.0035, 0.6068, 0.786], ["Nb", 0.9787, 0.2343, 0.899], ["Nb", 0.3029, 0.8329, 0.6524], ["O", 0.1328, 0.454, 0.6203], ["O", 0.3256, 0.4519, 0.9769], ["Nb", 0.8628, 0.6931, 0.7095], ["Nb", 0.7762, 0.9528, 0.7609], ["Nb", 0.0239, 0.0908, 0.7888], ["O", 0.7049, 0.4969, 0.9501], ["O", 0.6317, 0.6244, 0.0106], ["O", 0.6143, 0.1119, 0.9816], ["O", 0.6794, 0.2859, 0.7682], ["O", 0.255, 0.6629, 0.6504], ["O", 0.7624, 0.2876, 0.436], ["O", 0.9109, 0.9858, 0.4382], ["Nb", 0.2329, 0.4033, 0.7949], ["O", 0.2419, 0.287, 0.7596], ["O", 0.6182, 0.9728, 0.4421], ["O", 0.4314, 0.769, 0.8017], ["O", 0.7774, 0.3538, 0.829], ["O", 0.4947, 0.9368, 0.928], ["Nb", 0.8492, 0.412, 0.692], ["O", 0.7962, 0.9029, 0.8105], ["O", 0.6105, 0.5511, 0.7957], ["O", 0.8154, 0.6205, 0.5149], ["O", 0.0141, 0.2584, 0.7964], ["O", 0.1267, 0.626, 0.4123], ["O", 0.85, 0.1305, 0.7885], ["Nb", 0.5973, 0.5502, 0.7424], ["O", 0.5336, 0.1187, 0.8977], ["O", 0.9871, 0.4532, 0.4337], ["O", 0.733, 0.846, 0.5126], ["O", 0.3579, 0.5131, 0.7978], ["Nb", 0.6011, 0.1657, 0.7493], ["Hf", 0.5362, 0.3623, 0.6677], ["O", 0.5158, 0.4386, 0.7187], ["O", 0.1801, 0.5192, 0.4808], ["O", 0.7753, 0.3575, 0.5167], ["O", 0.9961, 0.807, 0.9628], ["O", 0.564, 0.7277, 0.6365], ["O", 0.9439, 0.9063, 0.8926], ["O", 0.6955, 0.0546, 0.853], ["O", 0.3644, 0.4243, 0.6572], ["Nb", 0.5909, 0.9687, 0.8875], ["Nb", 0.3038, 0.3618, 0.9346], ["Nb", 0.267, 0.1578, 0.855], ["O", 0.1682, 0.2964, 0.9522], ["Nb", 0.4602, 0.9493, 0.8045], ["O", 0.1906, 0.1124, 0.8072], ["O", 0.7482, 0.7127, 0.6718], ["O", 0.2345, 0.4734, 0.9031], ["O", 0.2671, 0.7724, 0.4392], ["Hf", 0.6938, 0.614, 0.6225], ["O", 0.5674, 0.9781, 0.6756], ["O", 0.5999, 0.1564, 0.3964], ["O", 0.1436, 0.625, 0.9831], ["O", 0.9624, 0.2107, 0.9485], ["O", 0.9576, 0.3461, 0.6623], ["O", 0.5507, 0.6874, 0.7241], ["O", 0.3523, 0.9889, 0.6404], ["O", 0.5225, 0.6095, 0.8653], ["O", 0.2982, 0.3029, 0.8307], ["O", 0.7274, 0.0772, 0.7309], ["O", 0.0159, 0.5905, 0.8985], ["O", 0.0672, 0.7437, 0.4875], ["O", 0.7805, 0.9366, 0.9631], ["O", 0.6146, 0.6226, 0.4149], ["O", 0.1175, 0.1993, 0.8747], ["Nb", 0.8527, 0.3, 0.7882], ["O", 0.7169, 0.5061, 0.8835], ["Nb", 0.0807, 0.8879, 0.7249], ["O", 0.3324, 0.1084, 0.7061], ["O", 0.1153, 0.7755, 0.7546], ["O", 0.7743, 0.0974, 0.4917], ["Nb", 0.8364, 0.9794, 0.8555], ["O", 0.3356, 0.8023, 0.5974], ["O", 0.8885, 0.4961, 0.798], ["O", 0.9417, 0.9651, 0.7533], ["O", 0.5396, 0.2027, 0.7043], ["O", 0.5159, 0.8862, 0.8513], ["O", 0.7126, 0.5491, 0.5707], ["O", 0.7731, 0.7866, 0.4363], ["Hf", 0.7664, 0.9312, 0.4644], ["O", 0.2947, 0.7127, 0.5212], ["Nb", 0.816, 0.2444, 0.482], ["Nb", 0.1426, 0.5634, 0.8696], ["O", 0.9589, 0.8201, 0.6972], ["Nb", 0.3853, 0.7017, 0.5623], ["O", 0.5383, 0.7121, 0.5477], ["O", 0.8947, 0.3511, 0.5828], ["O", 0.2917, 0.0364, 0.8918], ["O", 0.4736, 0.4437, 0.9208], ["O", 0.1119, 0.1102, 0.4145], ["O", 0.8931, 0.7023, 0.761], ["O", 0.951, 0.5664, 0.7014], ["O", 0.9908, 0.4508, 0.5156], ["O", 0.8827, 0.1319, 0.8774], ["Nb", 0.5772, 0.5536, 0.9152], ["O", 0.0599, 0.6615, 0.8283], ["O", 0.4575, 0.4299, 0.4332], ["O", 0.1306, 0.0457, 0.7452], ["O", 0.3516, 0.5594, 0.5851], ["O", 0.9937, 0.0024, 0.8277], ["O", 0.117, 0.0936, 0.9892], ["O", 0.595, 0.0009, 0.7788], ["O", 0.4223, 0.2293, 0.96], ["Nb", 0.412, 0.6379, 0.8288], ["Nb", 0.1967, 0.6825, 0.4773], ["O", 0.4846, 0.2124, 0.6391], ["O", 0.9754, 0.2565, 0.4804], ["O", 0.3233, 0.0032, 0.9671], ["O", 0.2803, 0.6586, 0.8563], ["O", 0.4101, 0.8129, 0.686], ["O", 0.8311, 0.5146, 0.643], ["O", 0.1229, 0.5079, 0.7694], ["O", 0.5348, 0.6755, 0.9462], ["O", 0.3382, 0.2395, 0.8985], ["O", 0.8808, 0.3506, 0.739], ["O", 0.7433, 0.5456, 0.7233], ["Hf", 0.5925, 0.802, 0.6825], ["Nb", 0.8554, 0.4861, 0.5413], ["Nb", 0.3992, 0.0809, 0.9279], ["O", 0.9483, 0.5637, 0.5812], ["Nb", 0.2937, 0.1219, 0.7555], ["Nb", 0.8707, 0.5213, 0.9206], ["O", 0.7305, 0.8382, 0.7298]]}, "definitions": "The barrier for holes is the channel's valence edge less the insulator's, and that for electrons is the insulator's conduction edge less the channel's. By our own rule, the glass's valence edge passes over one filled level for every 20 anions, which in oxides usually puts it 0.2 to 0.7 eV under the highest, and with nitrogen can put it further. Its conduction edge passes over up to as many empty levels that are spread over fewer than ten atoms.", "notes_on_the_results": {"caveats": ["The channel has next to no gap in this calculation, and any that the real one has would lower the barrier for electrons."]}, "run_times": ["r²SCAN and HSE06 on the channel's crystal in our DFT code (8 atoms): 55 s on 16 vCPUs (Intel Xeon).", "melt, quench and vibrations of the glass with PET-MAD, 6 runs (100 atoms): 1,700 to 2,120 s each on 4 vCPUs (AMD EPYC).", "r²SCAN relaxation of the glass in our DFT code, 6 runs (100 atoms): 446 to 1,122 s each on 16 vCPUs (AMD EPYC, Intel Xeon).", "levels of the glass in our DFT code, once with HSE06 and twice with dielectric-dependent PBE0, 6 runs (100 atoms): 338 to 763 s each on 16 vCPUs (AMD EPYC, Intel Xeon).", "melt and quench of the insulator on the channel with PET-MAD, 10 runs (235 atoms): 581 to 1,154 s each on 16 vCPUs (AMD EPYC, Intel Xeon).", "r²SCAN relaxation of the stack in our DFT code, 10 runs (235 atoms): 431 to 1,075 s each on 16 vCPUs (AMD EPYC, Intel Xeon)."]}